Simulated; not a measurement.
{"formula": "Zr3Rh", "space_group": "Cmcm", "property": "phonon-limited electrical resistivity", "method": {"name": "Harmonic phonons and their coupling to the electrons by linear response in r²SCAN, without spin–orbit coupling, and then the Boltzmann equation, whose result our own script scales to the converged plasma energy", "program": "dft", "known_error": "In our tests it gave 0.35 to 1.6 times the measured resistivities of 37 compounds, and typically 0.85 times."}, "notes": ["Its metals are perfectly ordered here, and a real alloy of them may not be. The resistivity is the ordered model's. Scattering by disorder is left out, and can far outweigh the phonons', so the disordered alloy's may be many times higher.", "The mesh of phonons stands for a supercell 14 Å wide. The electrons' smearing of 0.4 eV, with which the phonons were calculated, can hide a weak charge-density wave. For the sums over the Fermi surface, the phonons and their coupling were interpolated onto a much denser mesh.", "The resistivity that is given without an axis is the inverse of the conductivity's mean over directions, the mean free path is a mean too, and the plasma energy a root mean square.", "In our tests on 20 superconductors, λ in r²SCAN was typically 1.5 times the value inferred from experiment."], "caution": "Some of these results are doubtful; see the notes after them.", "values": {"resistivity_300K_microohm_cm": 84, "resistivity_by_axis_300K_microohm_cm": {"a": 59, "b": 120, "c": 93}, "resistivity_rise_300K_percent_per_K": 0.35, "resistivity_77K_microohm_cm": 16, "resistivity_of_8nm_wire_along_best_of_three_axes_300K_microohm_cm": 74, "current_weighted_mean_free_path_300K_nm": 2.4, "drude_lifetime_300K_fs": 6.0, "electronic_thermal_conductivity_by_wiedemann_franz_300K_W_per_m_K": 8.7, "plasma_energy_eV": 3.1, "plasma_energy_by_axis_eV": {"a": 3.6, "b": 2.7, "c": 2.9}, "root_mean_square_fermi_speed_1e6_m_per_s": 0.27, "states_of_both_spins_at_fermi_level_per_eV_per_atom": 1.03, "electron_phonon_coupling_lambda": 0.86, "transport_electron_phonon_coupling": 0.76, "phonon_energy_below_which_half_of_the_transport_coupling_lies_meV": 14, "phonon_energy_below_which_half_of_the_resistivity_at_77K_lies_meV": 12}, "measured": ["Measured on Zr75Rh25 (amorphous): electron–phonon coupling constant 0.71 (by McMillan's formula, derived from measured Tc and Debye temperature).", "Measured on Zr75Rh25 (amorphous): resistivity 220 μΩ cm."], "structure": {"cell": {"a": 3.298, "b": 10.888, "c": 9.297}, "sites": [["Zr", "4c", 0, 0.0784, 0.25], ["Zr", "8f", 0, 0.368, 0.0488], ["Rh", "4c", 0, 0.7788, 0.25]], "relaxed_in": "r²SCAN", "starting_structure": "a calculated one from the Alexandria database"}, "ground_state": {"method": "r²SCAN", "program": "dft", "energy_above_hull_meV_per_atom": 0, "magnetic_order": "none"}, "notes_on_the_results": {"notes": ["In μΩ cm, the resistivity is 1207 times the transport coupling, λ_tr, over the square of the plasma energy in eV, times 0.97 for how fully 300 K excites the phonons, and times 0.91 for the rest: the current favours the states that scatter least, and the bands change within kT of the Fermi level. The rise with temperature and the value at 77 K are by Ziman's formula, which at 77 K lay 10 to 80% above the full Boltzmann equation in our tests.", "The mean free path is so short that a real crystal's resistivity would begin to saturate, below the value given. The wire is a square one along a, the best of three directions at right angles, whose walls scatter every electron diffusely. Wires in other directions may differ: in our two tests on cubic metals, they gave up to 7% more in NiAl, and about twice as much in ReO₃.", "The mean free path isn't scaled to the converged plasma energy, and its convergence with the mesh for the Fermi surface wasn't checked. With an eighth of the points on the mesh for the Fermi surface, the resistivity comes out within 1%, and the wire's differs by under 1%. The full mesh's density of states is within 3% of the converged one. The phonons' own mesh wasn't refined. At q = (0, 0, 0.5), q = (0, 1, 0.5) and q = (0.5, 0.5, 0) in the reciprocal axes of the cell that is given, where a distortion would double the primitive cell, the phonons are merely interpolated, so an instability there could be missed."]}, "run_times": {"this_property": ["r²SCAN single point, 2 runs (8 atoms): 5 s (81 k-points) and 11 s (576 k-points) on 4 vCPUs (AMD EPYC).", "r²SCAN relaxation (8 atoms, 288 k-points, 2 steps): 4 s on 16 vCPUs (AMD EPYC).", "r²SCAN DFPT electron–phonon coupling with its ground state, Boltzmann resistivity and Eliashberg equations (8 atoms, 96 k-points, 12-point q-mesh, 2,592-point fine k- and q-mesh): 47 min on 60 vCPUs (Intel Xeon).", "Together these used 47 vCPU-hours."]}}